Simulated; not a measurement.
{"formula": "Sn2O(SO4)", "space_group": "P-42_1c", "property": "point defect", "of": {"defect": "interstitial Li"}, "method": {"name": "r²SCAN supercell at one k-point, searched from several starting structures in PBEsol, corrected for its size, and set against HSE06's band edges", "program": "VASP 6.6.1, with our DFT code for the band edges and the permittivity, and pydefect 0.10.1 for the correction"}, "notes": ["Charges from +1 to −3 were calculated, in a supercell of 128 atoms whose images lie 14.2 Å apart. There, at one mean-value k-point, away from Γ, VASP relaxed eleven defect structures with PBEsol, and then, with r²SCAN, the best at each charge that the defect held. A relaxation stops, often at its first step in the second functional, once it is predicted to gain under 4 meV more in the first or 8 meV in the second, and that gain is counted. One that runs out of steps may have up to 50 meV left. The size correction (after Kumagai and Oba) uses a static permittivity of 15.7 to 17.3 by axis.", "The remaining notes are on the crystal's structure and ground state.", "The gap in r²SCAN is typically 20 to 30% too narrow, by our tests."], "caution": "Some of these results are doubtful; see the notes after them.", "values": {"host_band_gap_eV": 4.59, "stable_charges": null, "transition_levels": [{"charges": "+1/-1", "above_valence_band_eV": null, "below_conduction_band_eV": null}], "formation_energy_with_fermi_level_at_valence_band_top_eV": {"+1": -0.77, "-1": null}, "formation_energy_with_fermi_level_in_mid_gap_eV": 1.53, "growth_for_these_energies": {"favours_the_defect": "most", "chemical_potentials_from_elements_at_0_K_eV": {"Li": -3.71}, "in_equilibrium_with": ["the phases into which the crystal would decompose, in its place", "elemental S", "solid SnO₂ from the Materials Project", "solid Sn(SO₄)₂ from the Materials Project", "solid Li₂SO₄ from the Materials Project"]}}, "structure": {"cell": {"a": 10.979, "c": 8.974}, "sites": [["Sn", "8e", 0.005, 0.1618, 0.1337], ["Sn", "8e", 0.0154, 0.2896, 0.757], ["S", "8e", 0.2072, 0.7925, 0.5078], ["O", "8e", 0.0169, 0.1266, 0.8881], ["O", "8e", 0.102, 0.8322, 0.5989], ["O", "8e", 0.1521, 0.321, 0.438], ["O", "8e", 0.1583, 0.7151, 0.0055], ["O", "8e", 0.1653, 0.1871, 0.65]], "relaxed_in": "r²SCAN", "starting_structure": "a calculated one from the Materials Project"}, "ground_state": {"method": "r²SCAN", "program": "our DFT code", "energy_above_hull_meV_per_atom": 164, "magnetic_order": "none"}, "notes_on_the_results": {"notes": ["Aligned by the mean electrostatic potential, HSE06's valence-band top lies 0.38 eV below r²SCAN's, and its conduction-band bottom 0.27 eV above r²SCAN's, whose gap is 3.94 eV with the supercell's settings. These values leave out spin–orbit coupling, which narrows the ground state's gap by 0.02 eV. Unless it is said below, a deep level stays put while those edges move, so its depth changes by that edge's shift.", "At a charge of +1, it has 4 O at 2.07 Å. At a charge of −2, with one unpaired electron and 49% of the atoms' spin on one Sn, it has 3 O at 1.87 to 1.93 Å, and one Sn atom has moved 2.3 Å away from it.", "At a charge of −3 it or the atoms near it can rearrange, but the best such structure that was found misses being stable by 0.19 eV where it comes nearest: it has 2 O at 1.93 to 2.03 Å, and one Sn atom has moved 2.1 Å towards it.", "These energies put the crystal 164 meV per atom above its competing phases of other formulas, so it is taken as level with them, which narrows the chemical potentials' range or fixes them. From its element at 0 K, whatever else that would form, it costs 3.70 eV less.", "The following capture's numbers are only for information, and aren't settled, since the energy of one of its two charges isn't. At a charge of −2 the defect can capture a hole from the valence-band top, which frees 2.95 eV. The atoms then move, by 15.3 amu^½ Å in mass-weighted distance, and give 0.62 eV to phonons, so the emission peaks at 2.33 eV. Of that relaxation, 0.28 eV is the correction for the cell's size, mostly for the ions' polarisation beyond it. The motion and its forces are only those within the cell. By the forces that set off that motion, the phonons' mean energy is 60 meV, and so the Huang–Rhys factor is 10. That makes the band 0.45 eV wide at half its height in the cold, and 0.50 eV at 300 K. The two states' parabolas cross 2.2 eV up, which is the classical barrier to capture without light. Any error in HSE06's gap passes into these energies. This capture is at the level (−1/−2), 2.95 eV above the valence-band top and 1.64 eV below the conduction-band bottom. That isn't among the levels above, since the state at a charge of −1 misses being stable by 0.48 eV where it comes nearest. In that state, it has 3 O at 1.86 to 2.08 Å, and one Sn atom has moved 1.7 Å away from it.", "At a charge of −3 at least one starting structure didn't settle, or rearranged the whole cell, and is left out. At a charge of −2 the defect has more electrons than its kind usually holds. The extra electrons may be trapped on the host's atoms beside it, and no run shows whether they would be lower if trapped far away.", "The closed shell at a charge of −1 came out unstable beside a stable open one, from whose structure it wasn't started. So a lower form or spin of it may have been missed, and its energy and levels aren't settled. A charge more negative than 0 would be unusual for this defect, and isn't counted. Whether a charge more negative than −1 is stable isn't known, since that turns on an energy that this method can't give.", "These numbers aren't settled, and are only for information. The charges that came out stable are +1 and −2. With the Fermi level at the valence-band top, the formation energy came out at 6.58 eV at a charge of −1, 9.53 eV at −2 and 14.31 eV at −3. Counted from the valence-band top, the runs put the level (+1/−2) at 3.43 eV.", "With the Fermi level at the valence-band top, the formation energy is 2.80 eV at a charge of 0. By these runs that charge is never stable.", "O₂ is taken as no richer than at 1000 K and 1 bar, and all else is at 0 K. With the Fermi level less than 0.77 eV above the valence-band top its energy is below zero, so it would form until it had pushed the Fermi level back. No growth is in equilibrium with so unstable a crystal. Its own atoms' chemical potentials are on average 0.16 eV higher than those that are used, and one element's may be many times that, which would shift the formation energies, but not the levels.", "Only its likeliest places were calculated, so a lower one may have been missed. At a charge of −2 it has pushed one Sn so far that it may have taken that atom's site, and left that atom as the interstitial. The two may then cost less apart. Only the nearest neighbours are listed, so longer bonds may be left out. HSE06 often makes so wide a gap too narrow, by a few tenths of an eV or, in the widest, by over 2 eV, so levels may lie further from one edge or both than is given, and one just inside the true gap may be missed. The edges' error also passes into the formation energies of charged states, and of those with a shallow or localised carrier.", "The remaining notes are on the crystal's structure and ground state.", "Learned potentials relaxed some other structures of this formula and put them higher, and DFT didn't calculate them, so one may still be lower."], "on_the_method": {"known_error": "This sort of defect wasn't checked systematically, but donors' levels deeper than 0.1 eV were 0.4 eV from measured ones on average, and anion vacancies' 0.6 eV; formation energies were 0.5 eV off for Schottky and Frenkel pairs, nearly all in halides, and a like calculation of neutral oxygen vacancies was 0.8 eV off."}}, "run_times": {"this_property": ["Our DFT code, r²SCAN single point, 2 runs (64 atoms): 30 s (3×3×3 k-mesh) and 2.2 min (54 k-points) on 4 vCPUs (Intel Xeon).", "Our DFT code, HSE06 single point (64 atoms, 4 k-points): 5.3 min on 32 vCPUs (Intel Xeon).", "Our DFT code, r²SCAN single point with band energies (64 atoms, 16 k-points, bands at 4 k-points): 25 s on 16 vCPUs (Intel Xeon).", "Our DFT code, r²SCAN DFPT Γ-point phonons, permittivity and Born charges with their ground state (64 atoms, 3×3×3 k-mesh, further k-points of its own for the field's response): 9.2 min on 16 vCPUs (AMD EPYC).", "pydefect, finite-size charge corrections, 24 runs: 1 to 4 s each on 4 vCPUs (AMD EPYC), summing to 59 s.", "Its runs, timed or not, include those on the perfect crystal, and any on an element, but not those behind its hull of competing phases."]}}